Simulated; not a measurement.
{"formula": "Te6O11Cl2", "space_group": "Cmcm", "property": "Bader charges", "method": {"name": "r²SCAN+rVV10, with Bader's analysis of the density", "program": "our DFT code", "known_error": "In our tests on over 100 crystals, our DFT code's and VASP's mean charges of an element differed by 0.01 e in the median, and by about 0.3 e at most, in perchlorates, where our DFT code's match a calculation with all the electrons."}, "notes": ["Sites are numbered by element in the order of the structure's list, and are given only where an element's atoms differ by 0.05 e or more.", "A Bader charge is not an oxidation state: in a salt it's usually smaller, and in an alloy it also counts how the atoms share the space.", "Our own script averages the atoms' charges, and gives any maximum of the density on a bond between two like atoms of a non-metal or metalloid to those atoms.", "The values leave out spin–orbit coupling.", "The remaining notes are on the crystal's structure and ground state.", "The gap in r²SCAN+rVV10 is typically 20 to 30% too narrow, by our tests.", "With spin–orbit coupling a gap in r²SCAN+rVV10 is usually too narrow, so it needn't be nearer the real one than the gap without."], "caution": "The crystal's structure or ground state is in some doubt; see the notes after the results.", "values": {"mean_charges_e": {"Te": 2.46, "Cl": -0.67, "O": -1.22}, "charges_of_unlike_sites_e": {"Te1": 2.43, "Te2": 2.48, "O1": -1.19, "O2": -1.25, "O3": -1.23, "O4": -1.2}, "mean_basin_volumes_Å3": {"Te": 16.1, "Cl": 28.4, "O": 13.7}}, "structure": {"cell": {"a": 11.728, "b": 6.833, "c": 15.199}, "sites": [["Te", "8f", 0, 0.0804, 0.139], ["Te", "16h", 0.1573, 0.3679, 0.5882], ["Cl", "8g", 0.1649, 0.3038, 0.25], ["O", "4c", 0, 0.9371, 0.25], ["O", "8f", 0, 0.4214, 0.6152], ["O", "16h", 0.1203, 0.0765, 0.5936], ["O", "16h", 0.1517, 0.3351, 0.0366]], "relaxed_in": "r²SCAN+rVV10", "starting_structure": "a calculated one from the Materials Project"}, "ground_state": {"method": "r²SCAN+rVV10", "program": "our DFT code", "energy_above_hull_meV_per_atom": 0, "magnetic_order": "none"}, "notes_on_the_results": {"notes": ["The remaining notes are on the crystal's structure and ground state.", "The ground state's band edges weren't searched for again with spin–orbit coupling, so its gap with that may be too wide."]}, "run_times": {"this_property": ["Our DFT code, r²SCAN+rVV10 single point with Bader charges (38 atoms, 64 k-points): 30 s on 16 vCPUs (AMD EPYC)."]}}